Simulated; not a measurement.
{"formula": "FeCl2", "space_group": "R-3m", "property": "relaxed structure and ground state", "method": {"name": "vdW-DF3-opt2", "program": "VASP 6.6.1", "in_general": "The crystal is relaxed with density functional theory in VASP, a plane-wave PAW code, using vdW-DF3-opt2, a nonlocal van der Waals functional, with spin. DFT starts from a learned potential's guess (PET-MAD or PET-OMat) where that lies near the starting structure, and from the starting structure too where the guess goes far. A few collinear magnetic orders are tried wherever a moment survives, and the relaxation keeps the starting symmetry unless such an order lowers it. All this is at 0 K, for perfectly ordered crystals, without zero-point energy, spin–orbit coupling or a Hubbard U. VASP gives the energies, forces and stresses, and our own optimiser moves the atoms and the cell, with the stress corrected for the finite cutoff.", "caveats": ["This functional's exchange is a GGA's, which makes a magnetic insulator's gap far too narrow, or closes it. In our test rev-vdW-DF2 gave NiCl₂ 1.0 eV, where HSE06 gave 4.2.", "The ground state's runs didn't search the filling of the open d or f shell, so a state of lower energy, perhaps with a gap, may have been missed."]}, "notes": ["This functional's exchange is a GGA's, which makes a magnetic insulator's gap far too narrow, or closes it. In our test rev-vdW-DF2 gave NiCl₂ 1.0 eV, where HSE06 gave 4.2."], "caution": "Some of these results are doubtful; see the notes after them.", "structure": {"cell": {"a": 3.464, "c": 17.469}, "sites": [["Fe", "3a", 0, 0, 0], ["Cl", "6c", 0, 0, 0.2528]], "relaxed_in": "vdW-DF3-opt2", "starting_structure": "a calculated one from the Materials Project", "before_relaxation": {"space_group": "R-3m", "cell": {"a": 3.526, "c": 18.275}, "sites": [["Fe", "3a", 0, 0, 0], ["Cl", "6c", 0, 0, 0.2579]]}}, "values": {"volume_Å3_per_atom": 20.17, "density_g_per_cm3": 3.48, "formation_energy_eV_per_atom": -0.887, "band_gap_eV": 0.0, "magnetic_order": "antiferromagnetic", "net_spin_moment_μB_per_formula_unit": 0.0, "largest_atomic_spin_moment_μB": 3.45}, "notes_on_the_results": {"notes": ["Relaxed FeCl₂: space group R-3m, 3 atoms in the primitive cell, 20.17 Å³ per atom, 3.48 g/cm³", "Neighbours: Fe has 6 Cl at 2.45 Å [FeCl₆ octahedron]. Cl has 3 Fe at 2.45 Å. The shortest Fe–Fe distance is 3.46 Å.", "The strongest bonds, judged by their lengths, form layers, and the shortest contact between those is Cl–Cl at 3.61 Å.", "Formation energy: −0.887 eV per atom, from ferromagnetic bcc Fe (space group Im-3m) and Cl₂ molecules.", "Magnetism: undecided, since the lowest states are too close to rank with confidence. One has a net moment of 4.0 μB per formula unit, and the results here are for another, which is antiferromagnetic, with no net moment. Spins are parallel out to 6.00 Å, and opposed in all of the Fe–Fe pairs at 6.16 Å and in none at 6.93 Å. The spins form alternating (001) layers, 5.8 Å apart. The moments within atomic spheres, whose radii are about 0.4 of each atom's shortest bond and so grow with it, are Fe ±3.45, Cl ±0.17 μB.", "This is the lowest state found from 14 collinear starts. On the structure relaxed from parallel spins, rougher runs with fewer k-points give the states these energies in meV per Fe, by the share of Fe–Fe pairs that are opposed: this order (none at 3.47 Å and all at 6.18 Å), −4.4; none at 3.47 Å and half at 6.18 Å, −2.2; parallel, 0; 1/3 at 3.47 Å and 5/6 at 6.18 Å, +52. With each relaxed and with the full k-points, this state lies 4.3 meV per Fe below parallel spins. The list leaves out further states, from +52 up.", "The Fe ions lie on a symmetry axis with their d level partly filled. Uniform strains that split it led to no clearly lower state, but no run started from a Jahn–Teller distortion that alternates from ion to ion. So vdW-DF3-opt2 could have missed a gap that needs such a distortion, or an order of the orbitals or charges.", "Band gap (vdW-DF3-opt2): none, so it is a metal. The density of states at the Fermi level, averaged over about 0.1 eV, is 0.69 per eV per atom."]}, "run_times": {"this_calculation": ["VASP, vdW-DF3-opt2 single point, 20 runs (light settings): from 19 s (3 atoms, 256 k-points) to 3.7 min (12 atoms, 64 k-points, spin-polarised) on 16 vCPUs, summing to 27 min.", "The learned potential PET-OMat, finite-difference Hessian to precondition DFT's relaxation, 9 runs: from 8 s (3 atoms) to 11 s (12 atoms) on 4 vCPUs (Intel Xeon), summing to 85 s.", "VASP, vdW-DF3-opt2 relaxation, 9 runs: from 47 s (3 atoms, 196 k-points, 3 steps) to 29 min (12 atoms, 80 k-points, spin-polarised, 9 steps) on 16 vCPUs, summing to 70 min.", "VASP, vdW-DF3-opt2 single point with band energies (6 atoms, 1,024 k-points, bands at 111 k-points, spin-polarised): 4.7 min on 16 vCPUs (Intel Xeon).", "Together these used 27 vCPU-hours."]}}